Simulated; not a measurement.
{"formula": "Pd5In2Al", "space_group": "Pbam", "property": "Bader charges", "method": {"name": "r²SCAN, with Bader's analysis of the density", "program": "our DFT code", "known_error": "In our tests on over 100 crystals, our DFT code's and VASP's mean charges of an element differed by 0.01 e in the median, and by about 0.3 e at most, in perchlorates, where our DFT code's match a calculation with all the electrons."}, "notes": ["Sites are numbered by element in the order of the structure's list, and are given only where an element's atoms differ by 0.05 e or more.", "A Bader charge is not an oxidation state: in a salt it's usually smaller, and in an alloy it also counts how the atoms share the space.", "Our own script averages the atoms' charges, and gives any maximum of the density on a bond between two like atoms of a non-metal or metalloid to those atoms.", "Electrons between the atoms, as in an electride, count as an atom's unless the density has a maximum there."], "structure": {"cell": {"a": 5.561, "b": 10.924, "c": 4.193}, "sites": [["Pd", "2a", 0, 0, 0], ["Pd", "4g", 0.0689, 0.2662, 0], ["Pd", "4h", 0.1806, 0.5991, 0.5], ["In", "4h", 0.1672, 0.8554, 0.5], ["Al", "2c", 0, 0.5, 0]], "relaxed_in": "r²SCAN", "starting_structure": "a calculated one from the Alexandria database"}, "values": {"mean_charges_e": {"Pd": -0.67, "In": 0.75, "Al": 1.82}, "charges_of_unlike_sites_e": {"Pd1": -0.56, "Pd2": -0.57, "Pd3": -0.81}, "mean_basin_volumes_Å3": {"Pd": 18.2, "In": 14.9, "Al": 6.8}}, "ground_state": {"method": "r²SCAN", "program": "our DFT code", "energy_above_hull_meV_per_atom": 4, "magnetic_order": "none"}, "run_times": {"this_property": ["Our DFT code, r²SCAN single point with Bader charges (16 atoms, 378 k-points): 14 s on 16 vCPUs (AMD EPYC)."]}}